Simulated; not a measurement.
{"formula": "Ba2PdF6", "space_group": "Cmce", "property": "pair of antisites", "of": {"defect": "Ba and Pd on each other's sites", "charge": 0}, "method": {"name": "r²SCAN supercell, relaxed in a fixed cell", "program": "dft", "known_error": "It wasn't checked against measurement; in our tests larger cells changed it by up to 0.52 eV, and may change it by more where the two atoms aren't neighbours or leave their sites."}, "notes": ["Only the neutral defect was calculated, though in a crystal with a gap a charged one may cost less.", "The remaining notes are on the crystal's structure and ground state.", "In our tests on compounds of Rh, Ir, Pd, Pt or Au with oxygen or a halogen, the gap in r²SCAN was typically 30 to 50% narrower than HSE06's, which may itself be too wide."], "caution": "Some of these results are doubtful; see the notes after them.", "structure": {"cell": {"a": 17.09, "b": 6.199, "c": 6.193}, "sites": [["Ba", "8d", 0.3396, 0, 0], ["Pd", "4a", 0, 0, 0], ["F", "8e", 0.25, 0.244, 0.25], ["F", "16g", 0.0825, 0.1581, 0.8416]], "relaxed_in": "r²SCAN", "starting_structure": "a measured one from the Crystallography Open Database"}, "values": {"energy_to_exchange_two_nearby_atoms_eV": null}, "ground_state": {"method": "r²SCAN", "program": "dft", "energy_above_hull_meV_per_atom": 0, "magnetic_order": "none"}, "notes_on_the_results": {"notes": ["Its energy isn't settled. Of the 25 atoms over 5.1 Å away, it moves 1 by more than the 0.5 Å that is allowed. The largest such move is F's 0.73 Å, so the supercell may be too small for it, or the crystal unstable. In a supercell of 72 atoms that repeats every 11.0 Å, the calculation gave 2.32 eV for the exchange of Ba–Pd (4.14 Å). A lone swap's energy in this crystal may be very different, so nothing here counts as a value. A learned potential (PET-OMat) gave DFT its first guess."]}, "run_times": {"this_property": ["The learned potential PET-OMat, relaxations of a supercell with an antisite pair (72 atoms, 1 defect position): 46 s on 16 vCPUs (Intel Xeon).", "r²SCAN relaxation in a fixed cell, 3 runs (72 atoms, 6 k-points): from 41 s (6 steps) to 2.3 min (8 steps) on 16 vCPUs, summing to 4.8 min.", "r²SCAN single point, 5 runs (72 atoms): from 44 s to 59 s (both of those: 6 k-points, spin-polarised) on 16 vCPUs (AMD EPYC), summing to 4.5 min.", "r²SCAN single point, 2 runs (18 atoms): 14 s (24 k-points) and 23 s (72 k-points) on 4 vCPUs (AMD EPYC).", "Together these used 2.7 vCPU-hours.", "Its runs, timed or not, include those on the perfect crystal."]}}